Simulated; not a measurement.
{"formula": "BiTe", "space_group": "P-3m1", "property": "Seebeck coefficient against doping and temperature", "of": {"carriers": "holes"}, "method": {"name": "Boltzmann equation at a constant relaxation time, on r²SCAN's bands with spin–orbit coupling and without rVV10", "program": "The DFT code and BoltzTraP2 26.3.1", "known_error": "In our tests on six undoped semimetals at 300 K, it had the wrong sign in four, and missed the measured coefficients by 9 to 177 μV/K. In later tests with the DFT code on ScAs and WSi₂, whose bands overlap by over 1 eV, it had the right signs, and missed their small coefficients by up to 7 μV/K. In our tests on 18 doped crystals with gaps under 1 eV in r²SCAN, it missed 76 measured coefficients by 24 μV/K in the median, and nine in ten by under 100. Our checks add no k-points between the lines that a note describes, so a value can occasionally be off by several times what they show, above all where many bands cross near an edge, as in a supercell."}, "notes": ["Each mass is that of one parabolic band with as many holes and the same conductivity or Seebeck coefficient. Those are of the holes alone, and count the undoped crystal's own among them. The Seebeck mass is null where no such band was found.", "The values without an axis are for grains of all orientations side by side.", "While one sign of carrier conducts, the coefficient depends on how the relaxation time changes with energy, and not on its length. The second set of values has scattering in proportion to the density of states, which in doped crystals missed measurements by more, nearly always falling short, and sometimes had the wrong sign. Among undoped semimetals it had the measured sign in CoSi, NbP, NbAs, TaAs and ScAs, but on r²SCAN's bands not in Fe₂VAl.", "Doping only moves the Fermi level in the static crystal's bands, which is crude at 10²¹ per cm³. Phonon drag and polarons are left out, and whether the crystal can be so doped or so heated isn't calculated."], "caution": "Some of these results are doubtful; see the notes after them.", "structure": {"cell": {"a": 4.422, "c": 24.746}, "sites": [["Bi", "2c", 0, 0, 0.1277], ["Bi", "2d", "1/3", "2/3", 0.2911], ["Bi", "2d", "1/3", "2/3", 0.5335], ["Te", "2c", 0, 0, 0.3604], ["Te", "2d", "1/3", "2/3", 0.0593], ["Te", "2d", "1/3", "2/3", 0.7902]], "relaxed_in": "r²SCAN+rVV10", "starting_structure": "a measured one from the Crystallography Open Database"}, "values": {"net_doping_per_cm3": [1e+18, 1e+19, 1e+20, 1e+21], "seebeck_coefficient_microvolt_per_K": {"300 K": [56, 63, 68, 3], "600 K": [7, 12, 47, 20], "900 K": [-39, -36, -6, 36]}, "seebeck_coefficient_with_scattering_by_density_of_states_microvolt_per_K": {"300 K": [28, 28, 9, 7], "600 K": [-11, -9, 0, 5], "900 K": [-32, -31, -22, 1]}, "seebeck_coefficient_by_axis_microvolt_per_K": {"a": {"300 K": [60, 66, 68, 1], "600 K": [14, 19, 50, 17], "900 K": [-28, -25, 3, 33]}, "c": {"300 K": [3, 11, 66, null], "600 K": [-77, -69, -3, null], "900 K": [-148, -144, -105, null]}}, "conductivity_over_relaxation_time_1e18_per_ohm_m_s": {"300 K": [6.6, 7.0, 12, 20], "600 K": [10, 10, 12, 21], "900 K": [14, 14, 14, 22]}, "conductivity_over_relaxation_time_by_axis_1e18_per_ohm_m_s": {"a": {"300 K": [9.3, 9.8, 17, 28], "600 K": [14, 14, 16, 29], "900 K": [19, 19, 19, 30]}, "c": {"300 K": [1.3, 1.3, 1.7, null], "600 K": [2.2, 2.2, 2.2, null], "900 K": [4.1, 4.0, 3.5, null]}}, "undoped_seebeck_coefficient_microvolt_per_K": {"300 K": 55, "600 K": 6, "900 K": -40}, "undoped_seebeck_coefficient_with_scattering_by_density_of_states_microvolt_per_K": {"300 K": 28, "600 K": -11, "900 K": -32}, "undoped_seebeck_coefficient_by_axis_microvolt_per_K": {"a": {"300 K": 59, "600 K": 13, "900 K": -28}, "c": {"300 K": 3, "600 K": -78, "900 K": -148}}, "undoped_conductivity_over_relaxation_time_1e18_per_ohm_m_s": {"300 K": 6.6, "600 K": 10, "900 K": 14}, "undoped_conductivity_over_relaxation_time_by_axis_1e18_per_ohm_m_s": {"a": {"300 K": 9.3, "600 K": 14, "900 K": 19}, "c": {"300 K": 1.3, "600 K": 2.2, "900 K": 4.1}}, "undoped_carriers_of_each_sign_per_cm3": {"300 K": 2.8e+19, "600 K": 7.1e+19, "900 K": 1.3e+20}, "fermi_level_below_the_valence_band_top_eV": {"300 K": [0.03, 0.04, 0.09, 0.31], "600 K": [0.02, 0.03, 0.07, 0.31], "900 K": [0.02, 0.02, 0.05, 0.3]}, "conductivity_mass_in_electron_masses": {"300 K": [0.17, 0.18, 0.26, 1.4], "600 K": [0.35, 0.36, 0.41, 1.3], "900 K": [0.55, 0.55, 0.6, 1.3]}, "seebeck_mass_in_electron_masses": {"300 K": [0.6, 0.61, 0.64, null], "600 K": [0.63, 0.63, 0.61, 0.34], "900 K": [0.61, 0.61, 0.59, 0.48]}, "highest_power_factor_over_relaxation_time_1e10_W_per_m_K2_s": {"300 K": 5.5, "600 K": 3.9, "900 K": 2.7}, "doping_at_that_power_factor_per_cm3": {"300 K": 9e+19, "600 K": 2e+20, "900 K": 1e+21}, "seebeck_coefficient_at_that_power_factor_microvolt_per_K": {"300 K": 71, "600 K": 52, "900 K": 36}, "overlap_of_these_bands_eV": 0.06}, "ground_state": {"method": "r²SCAN+rVV10", "program": "dft", "energy_above_hull_meV_per_atom": null, "magnetic_order": "none"}, "notes_on_the_results": {"notes": ["The undoped crystal's own electrons and holes change the coefficient by 10 μV/K or more up to 10²⁰ per cm³ at 300 K, up to 10²⁰ at 600 K and up to 10²⁰ at 900 K, and the second set's often at heavier doping and lower temperature too. Those values, of which some even have their sign reversed, hang on the overlap, and on giving electrons and holes the same relaxation time. r²SCAN can close a real gap. HSE06 gives these bands no gap.", "The bands have an overlap of 0.06 eV, against a gap or overlap of under 0.05 eV without spin–orbit coupling. A narrow gap or an overlap can change much with the method, and these results with it.", "The sums count the calculated bands' states within 1.2 eV of the band edges, with BoltzTraP2's limit on the Fermi function's argument (fd._FD_XMAX) set to 60. For the second set, our script finds the mean squared velocity at each energy in bins of 0.005 meV, on up to eight randomly shifted k-meshes.", "BoltzTraP2 interpolated the bands from 1,450 k-points that symmetry leaves distinct, and misses further points near the edges by about 1 meV. The crystal's lattice planes lie up to 24.7 Å apart, so each k-point near a band edge was put on a line of 16 across the zone, at right angles to those planes. As a check, the sums were repeated with lines of half as many, and with a Fourier series that is smoother from one line to the next, and on a coarser mesh of the interpolated bands, each time with other random shifts. That changes the given tables of Seebeck coefficients and conductivities by 4% or less, with a coefficient's size taken as at least 86 μV/K and at most 500. Any that it changes by over 5%, or doesn't give, is null, as is an axis's coefficient wherever its conductivity is. So is any mass or power factor that rests on one, or itself changes by over 10%, or whose best doping isn't settled.", "If the real crystal has a gap, even HSE06 may leave it too narrow or closed, since the structure was relaxed without one, which can move the bonds that set it.", "The undoped values hang on the overlap, and the coefficient above all on the assumption that electrons and holes have the same relaxation time. At 600 K the two sets disagree even in its sign, so the bands alone don't settle it.", "The highest power factor is sought among the dopings of 10¹⁷ to 10²¹ per cm³ that give the coefficient the carriers' own sign, and leave the Fermi level within 0.5 eV of the overlap. At 900 K it is still rising at one of those limits. At 300, 600 and 900 K its coefficient is under 100 μV/K in size, so the carriers' own conduction of heat would leave a poor thermoelectric.", "The remaining notes are on the crystal's structure and ground state.", "The ground state's bands, in r²SCAN+rVV10, touch or overlap only slightly, and that functional can close a real gap.", "Spin–orbit coupling takes the ground state's density of states at the Fermi level from 0.02 to 0.07 per eV per atom."]}, "run_times": {"this_property": ["r²SCAN single point, 2 runs (12 atoms): 7 s (25 k-points) and 16 s (144 k-points) on 4 vCPUs (AMD EPYC).", "r²SCAN single point with band energies, 2 runs (12 atoms, 98 k-points): 10 s (bands at 39 k-points) and 37 s (bands at 232 k-points) on 16 vCPUs (AMD EPYC).", "r²SCAN single point with band energies, 2 runs (12 atoms, 98 k-points): 15 s (bands at 15 k-points) and 16 s (bands at 22 k-points) on 4 vCPUs (AMD EPYC).", "r²SCAN+SOC single point with band energies, 10 runs (12 atoms, 98 k-points): from 20 s (bands at 19 k-points) to 8.4 min (bands at 194 k-points) on 16 vCPUs, summing to 27 min.", "BoltzTraP2, band interpolation and Boltzmann transport, 4 runs (12 atoms, 13 bands): from 32 s (730 irreducible k-points) to 1.8 min (1,450 irreducible k-points) on 4 vCPUs (AMD EPYC), summing to 4.9 min.", "Together these used 7.9 vCPU-hours."]}}